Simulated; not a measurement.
{"subject": "A step of wet etching: the Ge–Ge bond of Ge(GeH₃)(OH)₂–GeH₃, attacked in water by water, helped by HF, with 3 further water molecules", "context": "The cluster is a free molecule that stands for one site of germanium, with no lattice to hold it. The etchant is met in dilute HF. Clusters and etchants are crossed systematically, so this needn't be a workable etch, and one step's rate isn't a film's etch rate.", "cluster_smiles": "[OH][Ge:1]([OH])([GeH3])[GeH3:2]", "etchant_smiles": "[OH2:3].F", "numbered_atoms": "1 is the centre, 2 leaves it, and 3 or an atom like it attacks. Protons on N, O, S and halogens are free to move, so the names are of the starting forms.", "total_charge": 0, "method": {"search": "A learned potential (OrbMol-v2), with a correction for the solvent that we fitted to DFT, searched at random for the complexes, intermediates and saddles, with protons passing directly or by way of the other molecules. It kept only paths on which the named etchant breaks the named bond, though a water may bind the centre too, and which leave the cluster's other bonds whole. So an attack by another of the molecules, on another bond or on a capping group may be faster. Most of that search ran on a quicker network that we taught to copy the potential, which then refined the lowest. All structures are closed shells, so no path by way of radicals, or of the solid's own electrons and holes, was searched.", "structures_and_vibrations": "B3LYP-D4 in PySCF, in a C-PCM continuum of water with SMD's radii (but at least 2 Å for metals), then converged the lowest candidates, followed each saddle downhill to both its ends by relaxations in short steps, and gave the vibrations, by differences of its forces. Its basis is def2-SVP on H to F, and def2-TZVP on heavier atoms without the main groups' f functions, with diffuse functions on N, chalcogens and halogens. Every structure, vibration and energy here is from DFT or beyond. ", "energies": "Final energies are single points by PySCF, in the def2-TZVPD basis with density fitting, in SMD's continuum of water at 25 °C, with SMD18's radii for Br and I and at least 2 Å for each metal. Elements past Kr have def2's scalar-relativistic core potentials, and there is no other relativity, no spin–orbit coupling and no counterpoise correction. The second continuum is C-PCM, with 1.2 times the van der Waals radii (1.32 Å for H, and at least 2.4 Å for metals) and no surface tensions. The values in a vacuum are on the same structures. There most ions with two or more negative charges don't bind their last electrons, which only the basis holds in. CCSD(T) is a composite estimate of its basis limit in a vacuum, with ωB97M-V's solvation energy added: Hartree–Fock in quadruple zeta, MP2's correlation extrapolated from triple and quadruple zeta (both by PySCF), and Psi4's DLPNO-CCSD(T) less its local MP2 in triple zeta, with its normal cut-offs, but for a tight one on pairs and looser ones on triples. The bases are jun-cc-pV(n+d)Z for H, B to F and Al to Cl, cc-pwCVnZ for the d block, and aug-cc-pwCVnZ less its highest diffuse shell for the heavier p block, with core potentials from Cu on. The d block's outer cores and the heavier p block's d shells are correlated, and other cores are frozen. On 14 small reactions of ours, the local approximation was 0.014 eV (0.6% of their mean size) from canonical CCSD(T) on average, and at most 0.04 eV (3%), and bound every complex a little too weakly.", "charges_and_bond_orders": "Charges, Wiberg's bond orders (both in intrinsic atomic orbitals) and frontier levels are ωB97M-V's in SMD. Atoms are numbered by their lines in that point's own structure, and angles are in degrees.", "free_energies": "A free energy adds to each method's energy the zero-point and thermal terms of a rigid rotor and harmonic oscillator, with Grimme's free-rotor entropy for soft modes, at 1 mol/L. Each state is the lowest arrangement that was found for it, with no symmetry number or entropy of conformers, so values are for one bond. Changes of conformer and of hydrogen bonds, the moves of protons away from an intermediate's centre or within the reactants' and products' complexes, and a metal's uptake of water are all taken to be fast.", "barriers_and_rates": "The barrier is the largest rise in free energy along the path, from the separate reactants, their complex, or any intermediate that is reached before that rise's top. B3LYP-D4, with estimated thermal terms, judges which minima off the path are so reached. But where such a minimum seemed deep enough to raise the barrier, and its way in lay within about 30 kJ/mol of that top, ωB97M-V at 25 °C settles it for all methods. Every method's barrier is along the path that is lowest by ωB97M-V, which needn't be its own lowest. Rates are Eyring's, with no tunnelling or recrossing. The continuum is that of pure water at 25 °C at every temperature, which is a rough stand-in for a hot or concentrated bath, and its own entropy is counted in the energy. Bringing molecules together costs a gas's entropy here, so a barrier from the separate reactants probably grows too fast with temperature, by roughly 15 kJ/mol in 100 K, and these rates give no reliable activation energy."}, "known_errors": "These calculations missed their check against measurements, in every method. On 31 measured rates of molecules in water, ωB97M-V's barriers are 13 kJ/mol (17%) off on average, which is over a hundredfold in rate. It orders 49 of 53 clearly different pairs of molecules' rates rightly, but its differences are about as far off as the measured ones are large. Against 19 etch rates of Si, Ge and their compounds, each taken as one site's barrier, it's 27 kJ/mol (30%) off, and orders only 16 of 21 clear pairs rightly, so it doesn't predict selectivities. Its 22 activation energies are 30 kJ/mol (51%) too low on average. No molecule tested an oxidation, fluoride's attack on Si, or any bond of Si or Ge but Si–O, and nothing tested HfO₂, ZrO₂, a low-k film or any III–V compound but AlN. For bonds of Ge, ωB97M-V rightly makes SiGe slower than Si in TMAH, but with a barrier 40 kJ/mol (46%) too high. That of Ge in H₂O₂ is 57 (83%) too high, which wrongly makes it slower than Si there, though it really etches far faster. Water's own path also runs in such a bath, so a barrier above water's doesn't mean that this etchant slows the step. In our own tests, three new searches in place of the one, with an earlier and less thorough way of following them up, moved 102 barriers by 4 kJ/mol (6%) on average, 13 of them by over 10, and by at most 26. Converging and vibrating the structures again in a triple-zeta basis on every atom moved 21 smaller cases' barriers by 1.2 kJ/mol (1.4%) on average, and by at most 4. The forces leave out the grid's response. Adding it, on a finer grid, moved 34 structures' free energies by 0.3 kJ/mol on average (0.4% of a typical barrier), and by at most 3.", "separate_reactants": {"about": "The zero of every level is the cluster alone at 1 mol/L, and the etchant together with its waters at 1 mol/L, each in the continuum.", "cluster": {"centre": "Ge2", "centre's_charge": 0.92, "centre's_neighbours": [{"atoms": "Ge2–Ge5", "group": "GeH₃, which leaves", "length_ang": 2.448, "bond_order": 0.93, "charge": 0.25}, {"atoms": "Ge2–O1", "group": "OH", "length_ang": 1.833, "bond_order": 0.74, "charge": -0.89, "hydrogen_bonds_accepted": 0, "angle_from_the_leaving_atom": 109}, {"atoms": "Ge2–O3", "group": "OH", "length_ang": 1.833, "bond_order": 0.74, "charge": -0.89, "hydrogen_bonds_accepted": 0, "angle_from_the_leaving_atom": 109}, {"atoms": "Ge2–Ge4", "group": "GeH₃", "length_ang": 2.439, "bond_order": 0.95, "charge": 0.28, "angle_from_the_leaving_atom": 123}], "highest_filled_eV": -9.224, "lowest_empty_eV": 0.907}, "etchant_with_its_waters": {"molecules": "HF + 4 H₂O", "highest_filled_eV": -11.544, "imaginary_modes_counted_as_real_per_cm": ["13i"]}}, "mechanism": "direct: no adduct of the new group was found to lie on the path", "lowest_path_found": [{"point": "the reactants' complex", "molecules": "Ge₃H₈O₂ + HF + 4 H₂O", "free_energy_at_25_C_kJ_per_mol": {"ωB97M-V": 17.1, "PBE0-D3(BJ)": 13.0, "r²SCAN-D4": 9.1, "LC-ωPBE-D3(BJ)": 18.2, "ωB97M-V in C-PCM": 17.2}, "energy_without_thermal_terms_by_ωB97M-V_kJ_per_mol": -50.9, "centre": "Ge2", "centre's_charge": 0.89, "centre's_neighbours": [{"atoms": "Ge2–Ge5", "group": "GeH₃, which leaves", "length_ang": 2.444, "bond_order": 0.94, "charge": 0.27}, {"atoms": "Ge2–O1", "group": "OH", "length_ang": 1.84, "bond_order": 0.72, "charge": -0.85, "hydrogen_bonds_accepted": 1, "angle_from_the_leaving_atom": 104}, {"atoms": "Ge2–O3", "group": "OH", "length_ang": 1.835, "bond_order": 0.73, "charge": -0.85, "hydrogen_bonds_accepted": 1, "angle_from_the_leaving_atom": 110}, {"atoms": "Ge2–Ge4", "group": "GeH₃", "length_ang": 2.442, "bond_order": 0.94, "charge": 0.28, "angle_from_the_leaving_atom": 123}]}, {"point": "saddle 1", "what": "Between the two ends of its descents, Ge2–O8 forms, Ge2–Ge5 breaks, H12 moves from F7 to O10, H21 moves from O6 to F7 and H22 moves from O8 to O6.", "unstable_mode_per_cm": "80i", "that_mode_mostly_changes": ["Ge2–Ge5"], "free_energy_at_25_C_kJ_per_mol": {"ωB97M-V": 144.6, "PBE0-D3(BJ)": 138.7, "r²SCAN-D4": 129.9, "LC-ωPBE-D3(BJ)": 158.3, "ωB97M-V in C-PCM": 148.2}, "energy_without_thermal_terms_by_ωB97M-V_kJ_per_mol": 85.6, "centre": "Ge2", "centre's_charge": 1.28, "centre's_neighbours": [{"atoms": "Ge2–Ge5", "group": "GeH₃, which leaves", "length_ang": 3.365, "bond_order": 0.16, "charge": -0.38}, {"atoms": "Ge2–O1", "group": "OH", "length_ang": 1.822, "bond_order": 0.71, "charge": -0.83, "hydrogen_bonds_accepted": 1, "angle_from_the_leaving_atom": 78}, {"atoms": "Ge2–O3", "group": "OH", "length_ang": 1.831, "bond_order": 0.69, "charge": -0.81, "hydrogen_bonds_accepted": 1, "angle_from_the_leaving_atom": 77}, {"atoms": "Ge2–Ge4", "group": "GeH₃", "length_ang": 2.436, "bond_order": 0.91, "charge": 0.3, "angle_from_the_leaving_atom": 81}, {"atoms": "Ge2–O8", "group": "OH", "length_ang": 1.832, "bond_order": 0.69, "charge": -0.83, "hydrogen_bonds_accepted": 1, "angle_from_the_leaving_atom": 167}], "other_changing_bonds": [{"atoms": "O6–H21", "length_ang": 1.264, "bond_order": 0.37}, {"atoms": "F7–H21", "length_ang": 1.095, "bond_order": 0.45}]}, {"point": "intermediate 1", "what": "an intermediate with the bond broken and a new group on the centre", "molecules": "Ge₂H₆O₃ + GeH₃⁻ + 2 H₃O⁺ + F⁻ + H₂O", "free_energy_at_25_C_kJ_per_mol": {"ωB97M-V": 140.7, "PBE0-D3(BJ)": 131.8, "r²SCAN-D4": 122.6, "LC-ωPBE-D3(BJ)": 153.4, "ωB97M-V in C-PCM": 152.4}, "energy_without_thermal_terms_by_ωB97M-V_kJ_per_mol": 82.0, "centre": "Ge2", "centre's_charge": 1.34, "centre's_neighbours": [{"atoms": "Ge2–Ge5", "group": "GeH₃, which leaves", "length_ang": 4.183, "bond_order": 0, "charge": -0.36}, {"atoms": "Ge2–O1", "group": "OH", "length_ang": 1.811, "bond_order": 0.74, "charge": -0.83, "hydrogen_bonds_accepted": 1, "angle_from_the_leaving_atom": 147}, {"atoms": "Ge2–O3", "group": "OH", "length_ang": 1.801, "bond_order": 0.75, "charge": -0.82, "hydrogen_bonds_accepted": 1, "angle_from_the_leaving_atom": 49}, {"atoms": "Ge2–Ge4", "group": "GeH₃", "length_ang": 2.441, "bond_order": 0.91, "charge": 0.31, "angle_from_the_leaving_atom": 86}, {"atoms": "Ge2–O8", "group": "OH", "length_ang": 1.827, "bond_order": 0.69, "charge": -0.82, "hydrogen_bonds_accepted": 1, "angle_from_the_leaving_atom": 84}]}, {"point": "saddle 2", "what": "Between the two ends of its descents, H22 moves from O6 to O8 and H23 moves from O8 to Ge5.", "unstable_mode_per_cm": "570i", "that_mode_mostly_changes": ["O6–H22", "O8–H22"], "free_energy_at_25_C_kJ_per_mol": {"ωB97M-V": 147.5, "PBE0-D3(BJ)": 139.3, "r²SCAN-D4": 125.9, "LC-ωPBE-D3(BJ)": 160.6, "ωB97M-V in C-PCM": 166.5}, "energy_without_thermal_terms_by_ωB97M-V_kJ_per_mol": 88.0, "centre": "Ge2", "centre's_charge": 1.33, "centre's_neighbours": [{"atoms": "Ge2–Ge5", "group": "GeH₃, which leaves", "length_ang": 4.326, "bond_order": 0, "charge": -0.33}, {"atoms": "Ge2–O1", "group": "OH", "length_ang": 1.827, "bond_order": 0.7, "charge": -0.82, "hydrogen_bonds_accepted": 1, "angle_from_the_leaving_atom": 68}, {"atoms": "Ge2–O3", "group": "OH", "length_ang": 1.781, "bond_order": 0.84, "charge": -0.88, "hydrogen_bonds_accepted": 0, "angle_from_the_leaving_atom": 139}, {"atoms": "Ge2–Ge4", "group": "GeH₃", "length_ang": 2.436, "bond_order": 0.92, "charge": 0.33, "angle_from_the_leaving_atom": 101}, {"atoms": "Ge2–O8", "group": "OH₂", "length_ang": 1.85, "bond_order": 0.64, "charge": -0.74, "hydrogen_bonds_accepted": 0, "angle_from_the_leaving_atom": 43}], "other_changing_bonds": [{"atoms": "O6–H22", "length_ang": 1.253, "bond_order": 0.38}, {"atoms": "O8–H22", "length_ang": 1.173, "bond_order": 0.46}, {"atoms": "O8–H23", "length_ang": 1.038, "bond_order": 0.64}]}, {"point": "the products' complex", "molecules": "Ge₂H₆O₃ + GeH₄ + HF + 3 H₂O", "free_energy_at_25_C_kJ_per_mol": {"ωB97M-V": 9.9, "PBE0-D3(BJ)": 17.6, "r²SCAN-D4": 7.0, "LC-ωPBE-D3(BJ)": 11.8, "ωB97M-V in C-PCM": 20.6}, "energy_without_thermal_terms_by_ωB97M-V_kJ_per_mol": -41.8, "centre": "Ge2", "centre's_charge": 1.35, "centre's_neighbours": [{"atoms": "Ge2–Ge5", "group": "GeH₄, which leaves", "length_ang": 4.504, "bond_order": 0, "charge": 0.4}, {"atoms": "Ge2–O1", "group": "OH", "length_ang": 1.797, "bond_order": 0.76, "charge": -0.85, "hydrogen_bonds_accepted": 1}, {"atoms": "Ge2–O3", "group": "OH", "length_ang": 1.8, "bond_order": 0.77, "charge": -0.88, "hydrogen_bonds_accepted": 0}, {"atoms": "Ge2–Ge4", "group": "GeH₃", "length_ang": 2.445, "bond_order": 0.9, "charge": 0.28}, {"atoms": "Ge2–O9", "group": "OH", "length_ang": 1.825, "bond_order": 0.7, "charge": -0.83, "hydrogen_bonds_accepted": 1}], "imaginary_modes_counted_as_real_per_cm": ["55i"]}], "barrier": {"at_25_C_kJ_per_mol": {"ωB97M-V": 147.5, "PBE0-D3(BJ)": 139.3, "r²SCAN-D4": 129.9, "LC-ωPBE-D3(BJ)": 160.6, "ωB97M-V in C-PCM": 166.5}, "range_over_the_methods_kJ_per_mol": 36.6, "that_range_as_percent_of_ωB97M-V's_barrier": 25, "by_ωB97M-V_it_runs": "from the separate reactants to saddle 2", "its_parts_by_ωB97M-V_kJ_per_mol": {"energy_in_a_vacuum": 113.9, "the_continuum": -25.9, "zero_point_energy": -1.4, "thermal_enthalpy": -6.1, "minus_T_times_entropy": 67.1}, "the_same_rise_by_the_structures'_B3LYP-D4_kJ_per_mol": 144.2}, "rates": [{"celsius": 25, "barrier_by_ωB97M-V_kJ_per_mol": 147.5, "log10_of_the_rate_per_second_with_1_mol_per_L_of_etchant": {"ωB97M-V": -13.1, "PBE0-D3(BJ)": -11.6, "r²SCAN-D4": -10.0, "LC-ωPBE-D3(BJ)": -15.3, "ωB97M-V in C-PCM": -16.4}, "log10_of_the_dilute_rate_constant_from_the_separate_reactants_by_ωB97M-V_L_per_mol_s": -13.1}, {"celsius": 80, "barrier_by_ωB97M-V_kJ_per_mol": 160.1, "log10_of_the_rate_per_second_with_1_mol_per_L_of_etchant": {"ωB97M-V": -10.8, "PBE0-D3(BJ)": -9.6, "r²SCAN-D4": -8.1, "LC-ωPBE-D3(BJ)": -12.7, "ωB97M-V in C-PCM": -13.6}}], "another_path": {"mechanism": "direct: no adduct of the new group was found to lie on the path", "points": ["the reactants' complex", "saddle 1", "intermediate 1", {"point": "saddle 3", "what": "Between the two ends of its descents, H12 moves from O10 to F7 and H22 moves from O6 to O8.", "unstable_mode_per_cm": "610i", "that_mode_mostly_changes": ["O8–H22", "O6–H22"], "free_energy_at_25_C_kJ_per_mol": {"ωB97M-V": 138.4, "PBE0-D3(BJ)": 132.4, "r²SCAN-D4": 123.2, "LC-ωPBE-D3(BJ)": 151.1, "ωB97M-V in C-PCM": 153.2}, "energy_without_thermal_terms_by_ωB97M-V_kJ_per_mol": 90.4, "note": "By ωB97M-V, with the thermal terms, it lies under a neighbouring minimum, and so is no barrier from that side.", "centre": "Ge2", "centre's_charge": 1.33, "centre's_neighbours": [{"atoms": "Ge2–Ge5", "group": "GeH₃, which leaves", "length_ang": 4.074, "bond_order": 0, "charge": -0.37}, {"atoms": "Ge2–O1", "group": "OH", "length_ang": 1.79, "bond_order": 0.81, "charge": -0.86, "hydrogen_bonds_accepted": 0, "angle_from_the_leaving_atom": 156}, {"atoms": "Ge2–O3", "group": "OH", "length_ang": 1.803, "bond_order": 0.75, "charge": -0.84, "hydrogen_bonds_accepted": 1, "angle_from_the_leaving_atom": 53}, {"atoms": "Ge2–Ge4", "group": "GeH₃", "length_ang": 2.434, "bond_order": 0.92, "charge": 0.33, "angle_from_the_leaving_atom": 75}, {"atoms": "Ge2–O8", "group": "OH₂", "length_ang": 1.87, "bond_order": 0.61, "charge": -0.75, "hydrogen_bonds_accepted": 0, "angle_from_the_leaving_atom": 93}], "other_changing_bonds": [{"atoms": "O6–H22", "length_ang": 1.212, "bond_order": 0.41}, {"atoms": "F7–H12", "length_ang": 1.098, "bond_order": 0.45}, {"atoms": "O8–H22", "length_ang": 1.209, "bond_order": 0.42}, {"atoms": "O10–H12", "length_ang": 1.262, "bond_order": 0.37}]}, {"point": "intermediate 2", "what": "an intermediate with the bond broken and a new group on the centre", "molecules": "Ge₂H₇O₃⁺ + GeH₃⁻ + F⁻ + H₃O⁺ + 2 H₂O", "free_energy_at_25_C_kJ_per_mol": {"ωB97M-V": 141.2, "PBE0-D3(BJ)": 134.5, "r²SCAN-D4": 122.3, "LC-ωPBE-D3(BJ)": 154.5, "ωB97M-V in C-PCM": 159.0}, "energy_without_thermal_terms_by_ωB97M-V_kJ_per_mol": 84.0, "centre": "Ge2", "centre's_charge": 1.33, "centre's_neighbours": [{"atoms": "Ge2–Ge5", "group": "GeH₃, which leaves", "length_ang": 4.198, "bond_order": 0, "charge": -0.29}, {"atoms": "Ge2–O1", "group": "OH", "length_ang": 1.77, "bond_order": 0.87, "charge": -0.87, "hydrogen_bonds_accepted": 0, "angle_from_the_leaving_atom": 140}, {"atoms": "Ge2–O3", "group": "OH", "length_ang": 1.82, "bond_order": 0.71, "charge": -0.82, "hydrogen_bonds_accepted": 1, "angle_from_the_leaving_atom": 68}, {"atoms": "Ge2–Ge4", "group": "GeH₃", "length_ang": 2.437, "bond_order": 0.92, "charge": 0.34, "angle_from_the_leaving_atom": 99}, {"atoms": "Ge2–O8", "group": "OH₂", "length_ang": 1.889, "bond_order": 0.57, "charge": -0.7, "hydrogen_bonds_accepted": 0, "angle_from_the_leaving_atom": 45}], "imaginary_modes_counted_as_real_per_cm": ["8i"]}, {"point": "saddle 4", "what": "Between the two ends of its descents, H21 moves from F7 to O10, H22 moves from O8 to O9, H24 moves from O9 to F7 and H27 moves from O10 to Ge5.", "unstable_mode_per_cm": "498i", "that_mode_mostly_changes": ["O9–H22", "O8–H22"], "free_energy_at_25_C_kJ_per_mol": {"ωB97M-V": 150.9, "PBE0-D3(BJ)": 144.5, "r²SCAN-D4": 136.1, "LC-ωPBE-D3(BJ)": 158.1, "ωB97M-V in C-PCM": 163.5}, "energy_without_thermal_terms_by_ωB97M-V_kJ_per_mol": 111.3, "centre": "Ge2", "centre's_charge": 1.35, "centre's_neighbours": [{"atoms": "Ge2–Ge5", "group": "GeH₃, which leaves", "length_ang": 5.216, "bond_order": 0, "charge": -0.37}, {"atoms": "Ge2–O1", "group": "OH", "length_ang": 1.789, "bond_order": 0.82, "charge": -0.86, "hydrogen_bonds_accepted": 0, "angle_from_the_leaving_atom": 135}, {"atoms": "Ge2–O3", "group": "OH", "length_ang": 1.809, "bond_order": 0.74, "charge": -0.82, "hydrogen_bonds_accepted": 1, "angle_from_the_leaving_atom": 62}, {"atoms": "Ge2–Ge4", "group": "GeH₃", "length_ang": 2.435, "bond_order": 0.92, "charge": 0.32, "angle_from_the_leaving_atom": 51}, {"atoms": "Ge2–O8", "group": "OH₂", "length_ang": 1.86, "bond_order": 0.61, "charge": -0.75, "hydrogen_bonds_accepted": 0, "angle_from_the_leaving_atom": 122}], "other_changing_bonds": [{"atoms": "F7–H21", "length_ang": 1.274, "bond_order": 0.3}, {"atoms": "F7–H24", "length_ang": 1.473, "bond_order": 0.18}, {"atoms": "O8–H22", "length_ang": 1.168, "bond_order": 0.46}, {"atoms": "O9–H22", "length_ang": 1.251, "bond_order": 0.38}, {"atoms": "O9–H24", "length_ang": 1.023, "bond_order": 0.66}, {"atoms": "O10–H21", "length_ang": 1.102, "bond_order": 0.53}, {"atoms": "O10–H27", "length_ang": 1.037, "bond_order": 0.65}]}, "the products' complex"], "barrier_at_25_C_kJ_per_mol": {"ωB97M-V": 150.9, "PBE0-D3(BJ)": 144.5, "r²SCAN-D4": 136.1, "LC-ωPBE-D3(BJ)": 158.3, "ωB97M-V in C-PCM": 163.5}}, "other_minima": [{"point": "intermediate 3", "what": "an adduct", "molecules": "Ge₃H₉O₂F + 4 H₂O", "free_energy_at_25_C_kJ_per_mol": {"ωB97M-V": 15.3, "PBE0-D3(BJ)": 24.4, "r²SCAN-D4": 17.5, "LC-ωPBE-D3(BJ)": 24.5, "ωB97M-V in C-PCM": 19.1}, "energy_without_thermal_terms_by_ωB97M-V_kJ_per_mol": -50.5, "centre": "Ge2", "centre's_charge": 0.94, "centre's_neighbours": [{"atoms": "Ge2–Ge5", "group": "GeH₃, which leaves", "length_ang": 2.445, "bond_order": 0.93, "charge": 0.29}, {"atoms": "Ge2–O1", "group": "OH₂", "length_ang": 2.493, "bond_order": 0.18, "charge": -0.76, "hydrogen_bonds_accepted": 0, "angle_from_the_leaving_atom": 81}, {"atoms": "Ge2–O3", "group": "OH", "length_ang": 1.824, "bond_order": 0.74, "charge": -0.85, "hydrogen_bonds_accepted": 1, "angle_from_the_leaving_atom": 114}, {"atoms": "Ge2–Ge4", "group": "GeH₃", "length_ang": 2.449, "bond_order": 0.93, "charge": 0.27, "angle_from_the_leaving_atom": 129}, {"atoms": "Ge2–F7", "group": "F", "length_ang": 1.89, "bond_order": 0.48, "charge": -0.61, "hydrogen_bonds_accepted": 1, "angle_from_the_leaving_atom": 98}]}], "net_reaction": {"about": "That bond's reaction with the neutral reagent, between separate molecules in the continuum with no explicit water, each at 1 mol/L but for water, which is pure. Against eight measured equilibria, ωB97M-V's net reactions are 28 kJ/mol (109%) too favourable for the four in which HF replaces a borate's OH, and 6 (47%) off on average for the rest.", "smiles": "O + [OH][Ge]([OH])([GeH3])[GeH3] >> [GeH4] + [OH][Ge]([OH])([OH])[GeH3]", "free_energy_at_25_C_kJ_per_mol": {"ωB97M-V": -26.6, "PBE0-D3(BJ)": -15.2, "r²SCAN-D4": -27.3, "LC-ωPBE-D3(BJ)": -22.6, "CCSD(T)": -22.3, "ωB97M-V in C-PCM": -28.3}, "energy_without_thermal_terms_by_ωB97M-V_kJ_per_mol": -6.7}, "other_saddles_or_held_points": {"about": "These are the structures' own B3LYP-D4 energies, with no thermal terms, above the reactants' complex. None is on the paths above.", "list": [{"between": ["intermediate 3", "an adduct"], "is_a_saddle": true, "energy_kJ_per_mol": 58.8, "changing_bonds_ang": ["O–H 1.16", "O–H 1.26"]}, {"between": ["the reactants' complex", "an adduct"], "is_a_saddle": true, "energy_kJ_per_mol": 60.3, "changing_bonds_ang": ["Ge–F 2.38", "F–H 1.36", "O–H 1.21", "O–H 1.21", "O–H 1.06"]}, {"between": ["the reactants' complex", "an adduct"], "is_a_saddle": true, "energy_kJ_per_mol": 84.9, "changing_bonds_ang": ["O–H 1.35", "Ge–O 2.29", "O–H 1.21", "O–H 1.10", "F–H 1.14"]}, {"between": ["an adduct", "a side reaction's product"], "is_a_saddle": true, "energy_kJ_per_mol": 97.6, "changing_bonds_ang": ["O–H 1.46", "O–H 1.06", "O–H 1.22", "O–H 1.22"]}, {"between": ["the reactants' complex", "an adduct"], "is_a_saddle": true, "energy_kJ_per_mol": 103.0, "changing_bonds_ang": ["Ge–O 2.05", "O–H 1.15", "O–H 1.28", "O–H 1.06", "O–H 1.45"]}, {"between": ["intermediate 1", "a side reaction's product"], "is_a_saddle": true, "energy_kJ_per_mol": 146.1, "changing_bonds_ang": ["Ge–Ge 3.33", "O–H 1.55", "O–H 1.06", "F–H 1.36", "O–H 1.02"]}]}, "starts_in_the_search": 8816, "series": ["Ge–GeH₃, with OH or GeH₃ on the centre, in which what changes is the number of GeH₃ groups on the centre", "Ge(GeH₃)–GeH₃, with H or OH on the centre, in which what changes is the number of OH groups on the centre", "Ge(GeH₃)–GeH₃, with OH or F on the centre, in which what changes is the number of F groups on the centre", "M(OH)₂ with two M′H₃ groups, one of which leaves, in which what changes is the elements M and M′", "Ge(GeH₃)(OH)₂–GeH₃ with each etchant"], "structures_ang": {"the separate cluster": ["O -1.349 -1.132 1.211", "Ge -0.415 0.057 0.174", "O -1.645 1.314 -0.341", "Ge 1.050 1.229 1.732", "Ge 0.430 -1.097 -1.813", "H -1.805 -1.797 0.670", "H -2.152 1.022 -1.116", "H 0.211 1.858 2.860", "H 2.054 0.228 2.332", "H 1.812 2.332 0.977", "H 1.154 -0.086 -2.721", "H 1.410 -2.206 -1.389", "H -0.755 -1.722 -2.577"], "the reactants' complex": ["O -0.295 -1.050 -1.141", "Ge 1.318 -0.318 -0.644", "O 0.861 1.132 0.384", "Ge 2.428 0.637 -2.597", "Ge 2.335 -2.038 0.764", "O -0.088 0.086 2.750", "F -1.645 0.908 -2.572", "O -1.376 2.239 -0.618", "O -3.231 1.149 1.010", "O -1.838 -1.215 1.074", "H -0.778 -0.457 -1.756", "H -0.522 1.901 -0.225", "H 3.825 1.135 -2.187", "H 1.594 1.814 -3.134", "H 2.565 -0.445 -3.683", "H 3.304 -1.369 1.755", "H 3.108 -3.032 -0.120", "H 1.231 -2.782 1.537", "H 0.559 -0.520 3.143", "H -0.723 -0.493 2.265", "H -1.539 1.527 -1.716", "H -3.236 1.511 1.909", "H 0.582 0.833 1.285", "H -2.814 0.257 1.092", "H -2.082 1.925 0.012", "H -2.230 -2.094 1.185", "H -1.313 -1.242 0.229"], "saddle 1": ["O 1.215 -1.284 0.659", "Ge -0.315 -0.934 -0.266", "O -0.321 0.824 -0.777", "Ge -1.224 -2.653 -1.733", "Ge 2.018 -0.823 -2.690", "O -2.959 1.428 1.533", "F -1.547 3.185 2.226", "O -1.400 -0.636 1.180", "O 1.842 0.726 2.366", "O 0.574 2.438 0.998", "H 1.948 -1.483 0.048", "H -0.219 2.775 1.518", "H -2.368 -3.372 -0.993", "H -1.734 -1.933 -2.987", "H -0.077 -3.618 -2.058", "H 3.057 0.261 -3.230", "H 3.081 -1.600 -1.774", "H 2.140 -1.810 -3.934", "H -3.382 1.648 0.687", "H 0.240 0.862 -1.579", "H -2.222 2.385 1.903", "H -2.376 0.621 1.358", "H -1.795 -1.451 1.526", "H 1.697 -0.065 1.781", "H 2.801 0.874 2.379", "H 0.205 1.834 0.251", "H 1.122 1.798 1.610"], "intermediate 1": ["O 2.670 0.187 0.654", "Ge 1.319 -0.662 -0.202", "O 0.481 0.794 -0.852", "Ge 1.929 -2.421 -1.779", "Ge -2.187 -0.308 -2.457", "O -2.321 -0.486 1.149", "F -2.308 1.768 1.839", "O 0.181 -1.183 1.129", "O 1.791 2.029 2.464", "O -0.159 2.567 0.893", "H 3.380 -0.418 0.925", "H -1.050 2.272 1.314", "H 0.623 -3.112 -2.188", "H 2.612 -1.731 -2.966", "H 2.881 -3.377 -1.049", "H -3.300 0.402 -3.353", "H -2.284 -1.722 -3.193", "H -3.239 -0.726 -1.304", "H -2.647 -0.542 0.217", "H -0.306 0.528 -1.428", "H -2.337 0.601 1.477", "H -1.351 -0.784 1.126", "H 0.317 -2.103 1.411", "H 2.224 1.358 1.876", "H 2.434 2.749 2.560", "H 0.056 1.889 0.153", "H 0.591 2.430 1.584"], "saddle 2": ["O -0.222 -1.751 -0.250", "Ge 0.367 -1.213 1.394", "O 2.145 -1.315 1.393", "Ge -0.762 -2.210 3.309", "Ge -2.765 1.347 -0.140", "O 1.630 1.881 -0.108", "F 3.088 -0.142 -0.825", "O 0.055 0.602 1.223", "O 0.100 1.743 -2.387", "O 1.164 -0.671 -2.166", "H -0.346 -2.713 -0.310", "H 2.065 -0.454 -1.617", "H -0.139 -1.588 4.563", "H -2.242 -1.845 3.153", "H -0.526 -3.722 3.231", "H -3.871 0.258 -0.498", "H -3.786 2.534 0.147", "H -2.502 1.770 -1.669", "H 2.318 1.200 -0.360", "H 2.548 -0.907 0.583", "H 1.127 2.036 -0.946", "H 0.823 1.231 0.597", "H -0.893 0.842 0.873", "H 0.176 2.245 -3.214", "H -0.849 1.770 -2.136", "H 0.569 -1.143 -1.492", "H 0.727 0.217 -2.346"], "the products' complex": ["O -0.085 -0.269 1.909", "Ge 0.032 1.342 1.122", "O 1.023 2.139 2.396", "Ge -2.053 2.449 0.486", "Ge -1.419 0.113 -2.961", "O 2.330 -1.430 2.448", "F 1.106 -2.750 -1.178", "O 2.597 -1.167 -0.226", "O 1.208 1.142 -0.260", "O -1.118 -2.188 0.289", "H -0.504 -0.952 1.319", "H 1.085 3.099 2.265", "H -1.901 2.942 -0.958", "H -2.255 3.622 1.458", "H -3.185 1.423 0.614", "H -0.970 -1.262 -3.483", "H -0.200 1.052 -2.884", "H -2.459 0.721 -3.917", "H 2.615 -1.351 0.753", "H 1.429 -1.026 2.367", "H -0.360 -2.433 -0.288", "H 1.788 -2.044 -0.758", "H 2.129 -0.290 -0.289", "H 0.774 1.250 -1.124", "H 2.177 -2.333 2.768", "H -2.034 -0.037 -1.561", "H -1.752 -1.763 -0.310"], "saddle 3": ["O 3.085 0.103 0.381", "Ge 1.532 -0.457 -0.311", "O 0.804 1.028 -1.030", "Ge 1.643 -2.494 -1.637", "Ge -1.721 -0.277 -2.758", "O -1.909 -0.777 0.836", "F -2.466 1.753 1.134", "O 0.484 -0.764 1.206", "O 0.952 1.214 2.980", "O -0.258 2.556 0.912", "H 3.022 0.998 0.755", "H -1.447 2.149 1.028", "H 0.223 -3.070 -1.639", "H 2.106 -2.085 -3.039", "H 2.645 -3.426 -0.945", "H -3.096 0.332 -3.298", "H -1.611 -1.404 -3.884", "H -2.448 -1.265 -1.707", "H -2.073 -0.978 -0.117", "H 0.050 0.762 -1.643", "H -2.205 0.169 0.961", "H -0.710 -0.784 1.017", "H 0.662 -0.092 1.922", "H 1.888 1.357 3.193", "H 0.490 1.195 3.834", "H 0.138 2.053 0.144", "H 0.221 2.206 1.703"], "intermediate 2": ["O 2.081 -1.265 1.522", "Ge 0.315 -1.182 1.451", "O -0.093 -1.815 -0.206", "Ge -0.942 -2.087 3.333", "Ge -2.715 1.087 -0.364", "O 1.679 1.981 -0.050", "F 3.187 -0.145 -0.612", "O -0.039 0.665 1.270", "O 0.249 1.657 -2.456", "O 1.376 -0.700 -2.066", "H 2.533 -0.861 0.733", "H 2.242 -0.456 -1.450", "H -2.414 -1.811 3.009", "H -0.625 -3.585 3.394", "H -0.463 -1.331 4.576", "H -3.586 -0.181 -0.760", "H -3.924 2.092 -0.147", "H -2.408 1.535 -1.872", "H 2.370 1.296 -0.229", "H -1.048 -1.786 -0.391", "H 1.220 2.080 -0.913", "H 0.683 1.217 0.743", "H -0.976 0.855 0.790", "H 0.332 2.093 -3.319", "H -0.711 1.637 -2.256", "H 0.747 -1.166 -1.428", "H 0.933 0.175 -2.298"], "saddle 4": ["O 1.582 -2.749 -0.685", "Ge 0.699 -1.260 -0.233", "O 1.319 -0.667 1.360", "Ge 0.608 0.491 -1.922", "Ge 1.926 3.790 0.212", "O -1.822 -3.959 -1.132", "F -1.934 1.698 1.680", "O -0.972 -1.909 0.262", "O -2.773 -0.306 0.454", "O 0.396 1.685 2.148", "H 1.604 -3.408 0.029", "H 1.305 -1.340 2.062", "H -0.469 1.465 -1.440", "H 0.219 -0.211 -3.228", "H 1.997 1.129 -1.989", "H 2.382 5.251 0.669", "H 3.331 3.385 -0.428", "H 1.262 4.256 -1.162", "H -1.730 -4.792 -0.642", "H -1.285 -2.707 -0.278", "H -0.683 1.698 1.920", "H -1.840 -1.133 0.344", "H -1.279 -4.080 -1.928", "H -2.436 0.527 0.942", "H -3.037 -0.018 -0.435", "H 0.756 0.787 1.880", "H 0.873 2.377 1.541"], "intermediate 3": ["O -1.176 0.899 -2.028", "Ge -1.049 -0.430 0.078", "O -0.235 1.082 0.693", "Ge 0.486 -1.898 -1.142", "Ge -3.479 -0.238 -0.117", "O 1.548 -1.686 2.657", "F -0.975 -1.372 1.715", "O 0.987 0.986 3.164", "O 1.315 1.464 -2.962", "O 2.249 1.359 -0.409", "H -0.286 1.129 -2.404", "H 0.066 1.005 1.633", "H 1.889 -1.735 -0.527", "H 0.528 -1.566 -2.642", "H 0.013 -3.351 -0.944", "H -3.950 -1.082 -1.315", "H -4.140 -0.754 1.175", "H -3.850 1.238 -0.345", "H 2.118 -1.742 1.874", "H 0.635 -1.716 2.294", "H 0.437 1.012 3.961", "H 1.292 0.051 3.096", "H -1.605 1.751 -1.860", "H 1.410 2.369 -3.295", "H 1.755 1.466 -2.073", "H 1.352 1.267 0.004", "H 2.663 0.492 -0.283"]}, "run_times": ["search by a learned potential (OrbMol-v2) plus a model of solvation (27 atoms): 643 s on 32 vCPUs (Intel Xeon).", "convergence of saddles, with the descents to their ends, by B3LYP-D4 in C-PCM water, in PySCF, 18 runs (27 atoms): 91 to 2,050 s each on 8 vCPUs (AMD EPYC, Intel Xeon).", "relaxation of the lowest candidates by B3LYP-D4 in C-PCM water, in PySCF, 7 runs (27 atoms): 60 to 955 s each on 8 vCPUs (AMD EPYC, Intel Xeon).", "vibrations by B3LYP-D4 in C-PCM water, in PySCF, 9 runs (27 atoms): 539 to 979 s each on 32 vCPUs (AMD EPYC, Intel Xeon).", "def2-TZVPD single points in PySCF, in four functionals in SMD water, and in ωB97M-V also in C-PCM and a vacuum, 10 runs (27 atoms): 409 to 830 s each on 8 vCPUs (AMD EPYC, Intel Xeon).", "search by a learned potential (OrbMol-v2) plus a model of solvation, 3 runs (11 to 14 atoms): 85 to 386 s each on 16 vCPUs (AMD EPYC, Intel Xeon).", "relaxation of the lowest candidates by B3LYP-D4 in C-PCM water, in PySCF, 5 runs (3 to 14 atoms): 17 to 264 s each on 4 vCPUs (AMD EPYC).", "vibrations by B3LYP-D4 in C-PCM water, in PySCF (13 atoms): 180 s on 16 vCPUs (Intel Xeon).", "vibrations by B3LYP-D4 in C-PCM water, in PySCF, 4 runs (3 to 14 atoms): 7 to 233 s each on 4 vCPUs (AMD EPYC).", "search by a learned potential (OrbMol-v2) plus a model of solvation, 2 runs (3 to 5 atoms): 10 to 15 s each on 4 vCPUs (AMD EPYC).", "def2-TZVPD single points in PySCF, in four functionals in SMD water, and in ωB97M-V also in C-PCM and a vacuum, 5 runs (3 to 14 atoms): 18 to 251 s each on 4 vCPUs (AMD EPYC)."]}